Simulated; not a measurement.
{"formula": "AgAuGa2Se4", "space_group": "I-4", "property": "second-order optical susceptibility", "method": {"name": "r²SCAN perturbation theory to third order, for the electrons at low frequency with the ions held, on the structure from r²SCAN+rVV10", "program": "The DFT code, with our own scripts for the figures over directions", "known_error": "The error of these figures isn't known, since our tests against measurement counted no such run."}, "notes": ["The response has local fields but no excitons, and keeps r²SCAN's own gap, which is about 0.3 eV on its k-mesh, though a mesh can miss the band edges.", "The values leave out spin–orbit coupling.", "The remaining notes are on the crystal's structure and ground state.", "r²SCAN+rVV10 puts Cu's and Ag's filled d levels too high, so such a compound's gap is typically 0.6 to 1.1 eV too narrow, and can close."], "caution": "Some of these results are doubtful; see the notes after them.", "values": {"powder_d_pm_per_V": null, "largest_d_with_pump_and_harmonic_polarised_alike_pm_per_V": null}, "structure": {"cell": {"a": 5.934, "c": 11.039}, "sites": [["Ag", "2a", 0, 0, 0], ["Au", "2c", 0, 0.5, 0.25], ["Ga", "2b", 0, 0, 0.5], ["Ga", "2d", 0, 0.5, 0.75], ["Se", "8g", 0.2223, 0.2484, 0.6258]], "relaxed_in": "r²SCAN+rVV10", "starting_structure": "a calculated one from the Open Quantum Materials Database"}, "ground_state": {"method": "r²SCAN+rVV10", "program": "dft", "energy_above_hull_meV_per_atom": 54, "magnetic_order": "none"}, "notes_on_the_results": {"notes": ["This run failed a check, so its figures are only in these notes, as calculated, and aren't given as values. In r²SCAN+rVV10 the gap is only 0.25 eV, under our limit of 0.3 eV, below which a response of third order may be far off. In r²SCAN+rVV10 the least direct gap is only 0.25 eV, under our limit of 0.7 eV, below which a response of third order depends strongly on the gap, and may not be converged.", "d = χ⁽²⁾/2 in pm/V, with x, y and z along a, b and c: d₁₄ = −44.3, d₃₁ = +2.54, and symmetry gives the rest.", "Kurtz and Perry's root mean square over orientations, as for a powder, is 37.5 pm/V. With the pump and its harmonic polarised alike, d reaches 51.3 pm/V, at θ = 55° from z and φ = −43° from x.", "The electrons' refractive index at low frequency is 3.154 for light polarised across c and 3.201 along it. Miller's ratio, the powder's d over the cube of the mean susceptibility of 9.05, is 0.051 pm/V. The run bounds its own numerical error at 0.10 pm/V in an entry of d.", "A vibration at Γ is imaginary, at 21i cm⁻¹, so in r²SCAN+rVV10 the crystal would distort, unless zero-point motion or heat holds it. The values are for the structure as it stands."]}, "run_times": {"this_property": ["r²SCAN DFPT Raman tensors and χ⁽²⁾ with their ground state (8 atoms, 4×4×4 k-mesh, 8×8×8 k-mesh for the density and further k-points of its own for the field's response): 7.1 min on 16 vCPUs (AMD EPYC)."]}}